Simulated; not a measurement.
{"formula": "Ba4FeTi2O10", "space_group": "Cmce", "property": "dielectric response", "method": {"name": "r²SCAN+U (U = 2.5 eV on Fe and 1.4 eV on Ti) finite displacements for the vibrations and the Born charges, by forces and Berry phases, and HSE06 perturbation theory for the electronic permittivity, at 0 K, in its magnetic order", "program": "dft", "known_error": "In our tests of this method on magnetic insulators in which HSE06 gave a value, most of them with a U, the electronic permittivity was typically 5% from the measured one (12 crystals, whose mean errors reached 10%), and the static one typically 7% (15, many measured at room temperature, whose mean errors reached 21%)."}, "notes": ["Perturbation theory here doesn't take r²SCAN with spin, so the electronic permittivity is HSE06's, on the same structure.", "The indices and the reflectance, at normal incidence, hold well below the gap and above the vibrations, and the polarisability is by Clausius and Mossotti's relation. A single permittivity is a mean over directions, and the single index and the reflectance follow from the mean electronic permittivity. The principal indices are listed lowest first, and the birefringence is their spread.", "Tensors have x along a and y in the plane of a and b, and a Born tensor is that of the atom at its site's listed position, with a row for each direction of the field. An element's sites are numbered in the structure's order.", "The listed frequencies are harmonic, at Γ and transverse, with each degenerate set given once. Stability away from Γ wasn't calculated.", "The remaining notes are on the crystal's structure and ground state.", "In our tests on oxides, the gap in r²SCAN with a U missed measured ones by 0.5 eV on average, and was about as often too wide as too narrow.", "r²SCAN+U can choose the wrong magnetic order, or give one to a crystal that really has none."], "caution": "The crystal's structure or ground state is in some doubt; see the notes after the results.", "structure": {"cell": {"a": 5.778, "b": 13.341, "c": 12.882}, "sites": [["Ba", "8f", 0, 0.034, 0.362], ["Ba", "8f", 0, 0.2379, 0.1013], ["Fe", "4a", 0, 0, 0], ["Ti", "8f", 0, 0.1318, 0.8476], ["O", "8e", 0.25, 0.3815, 0.25], ["O", "8f", 0, 0.036, 0.1402], ["O", "8f", 0, 0.2336, 0.3577], ["O", "16g", 0.221, 0.1026, 0.9651]], "relaxed_in": "r²SCAN+U (U = 2.5 eV on Fe and 1.4 eV on Ti)", "starting_structure": "a guess, made by putting other elements into another crystal's structure, and relaxing or resizing it with learned potentials"}, "values": {"static_permittivity": 25.6, "electronic_permittivity": 4.35, "ionic_permittivity": 21.2, "refractive_index": 2.09, "principal_refractive_indices": [2.045, 2.093, 2.119], "birefringence": 0.074, "reflectance_below_the_gap": 0.124, "electronic_polarisability_Å3_per_formula_unit": 31.3, "static_permittivity_tensor": [[22.9, 0, 0], [0, 17.3, 0], [0, 0, 36.5]], "electronic_permittivity_tensor": [[4.18, 0, 0], [0, 4.38, 0], [0, 0, 4.49]], "born_charges_e": [{"site": "Ba1", "mean": 2.88, "tensor": [[3.09, 0, 0], [0, 2.77, 0.11], [0, 0.18, 2.78]]}, {"site": "Ba2", "mean": 2.86, "tensor": [[2.71, 0, 0], [0, 3.45, 0.71], [0, 0.52, 2.42]]}, {"site": "Fe", "mean": 2.98, "tensor": [[2.04, 0, 0], [0, 3.09, -0.25], [0, -0.85, 3.82]]}, {"site": "Ti", "mean": 5.07, "tensor": [[4.96, 0, 0], [0, 4.49, -0.73], [0, -0.7, 5.75]]}, {"site": "O1", "mean": -2.89, "tensor": [[-3.81, 0, 1.87], [0, -1.35, 0], [1.91, 0, -3.52]]}, {"site": "O2", "mean": -2.34, "tensor": [[-1.53, 0, 0], [0, -2.29, -0.22], [0, -0.11, -3.18]]}, {"site": "O3", "mean": -2.46, "tensor": [[-1.75, 0, 0], [0, -4.02, 0.18], [0, 0.17, -1.6]]}, {"site": "O4", "mean": -2.31, "tensor": [[-2.34, -0.37, -0.09], [-0.45, -2.3, 0.33], [-0.11, 0.59, -2.28]]}], "infrared_active_frequencies_cm-1": [58, 65, 66, 89, 96, 96, 126, 127, 136, 140, 149, 157, 158, 180, 199, 221, 230, 243, 277, 281, 286, 331, 341, 383, 385, 408, 419, 425, 455, 463, 464, 506, 508, 517, 555, 556, 559, 610, 649, 709, 776], "permittivity_that_each_adds": [4.08, 0.07, 0.24, 0.03, 0.97, 0.81, 0.2, 1.06, 2.12, 0.2, 1.71, 1.46, 0.81, 1.03, 0.17, 0.09, 0.09, 0.71, 2.66, 0.02, 0.01, 0.02, 0.01, 0.14, 0.29, 0.01, 0.02, 0.0, 0.02, 0.04, 0.24, 0.31, 0.46, 0.71, 0.0, 0.1, 0.0, 0.02, 0.03, 0.22, 0.04], "other_optical_frequencies_cm-1": [57, 66, 69, 76, 79, 91, 95, 107, 107, 109, 112, 113, 116, 126, 127, 144, 148, 152, 165, 166, 169, 199, 212, 218, 224, 237, 263, 275, 276, 278, 301, 303, 313, 334, 340, 357, 377, 384, 401, 407, 421, 422, 428, 429, 438, 445, 475, 483, 483, 537, 542, 544, 552, 592, 596, 665, 711, 797], "highest_polar_longitudinal_frequency_cm-1": 803}, "ground_state": {"method": "r²SCAN+U", "program": "dft", "energy_above_hull_meV_per_atom": 8, "magnetic_order": "ferromagnetic", "kind_of_order_is_decided_in_this_method": false}, "notes_on_the_results": {"notes": ["Of the 21.2 that the ions add to the mean permittivity, 4.08 comes from the vibration at 58 cm⁻¹ (kinetic energy 59% Ba and 28% O), 2.66 from that at 277 cm⁻¹ (49% Ti and 49% O) and 2.12 from that at 136 cm⁻¹ (63% O, 24% Ba and 14% Ti). The polar vibrations' mean frequency, weighted by what each adds and taken over inverse squares, is 104 cm⁻¹.", "The lowest optical vibration's kinetic energy is 84% Ba and 16% O, and the highest one's 95% O.", "The structure's symmetry forbids piezoelectricity.", "For comparison, the crystal was relaxed again and calculated wholly in PBEsol, with a U of 3.5 eV on Fe. Its volume there is 2.6% smaller. Its gap on the k-mesh is then 1.83 eV. That gives a mean electronic permittivity of 5.13 and a static one of 30.0, with the lowest vibration at 49 cm⁻¹. That relaxation, and any run in PBEsol with phonons or Berry phases, count in this record's times, but not in its values.", "The remaining notes are on the crystal's structure and ground state.", "The magnetic order is undecided, since the lowest states are too close to rank with confidence.", "The gap depends on the order: in r²SCAN+U and on the same k-points, another state, with opposed spins and no net moment, has a gap that is 0.11 eV wider."]}, "run_times": {"this_property": ["r²SCAN+U finite-difference Γ-point phonons with their ground state (34 atoms, 40 k-points, spin-polarised): 36 min on 16 vCPUs (Intel Xeon).", "r²SCAN+U single point with Berry-phase polarisation, 32 runs (34 atoms, 75 k-points, spin-polarised): 40 s to 4.0 min each on 16 vCPUs, summing to 70 min.", "HSE06 single point (34 atoms, 12 k-points, spin-polarised): 11 min on 16 vCPUs (Intel Xeon).", "HSE06 DFPT permittivity and Born charges with their ground state (34 atoms, 12 k-points, spin-polarised): 44 min on 32 vCPUs (Intel Xeon).", "PBEsol+U single point, 2 runs (34 atoms, 24 k-points, spin-polarised): 65 to 79 s each on 4 vCPUs (Intel Xeon).", "PBEsol+U single point (34 atoms, 80 k-points, spin-polarised): 34 s on 16 vCPUs (Intel Xeon).", "PBEsol+U search for the lowest filling of the orbitals (34 atoms, 12 k-points, spin-polarised, light settings): 7.4 min on 4 vCPUs (Intel Xeon).", "PBEsol+U relaxation (34 atoms, 24 k-points, spin-polarised, 7 steps): 60 s on 16 vCPUs (Intel Xeon).", "PBEsol+U single point with band energies, 2 runs (34 atoms, 80 k-points, spin-polarised): 62 s (bands at 50 k-points) and 71 s (bands at 19 k-points) on 16 vCPUs (Intel Xeon).", "PBEsol+U DFPT Γ-point phonons, permittivity and Born charges with their ground state (34 atoms, 40 k-points, further k-points of its own for the field's response, spin-polarised): 11 min on 16 vCPUs (Intel Xeon).", "PBEsol+U DFPT Γ-point phonons with their ground state (34 atoms, 144 k-points, spin-polarised): 38 min on 16 vCPUs (Intel Xeon).", "Together these used 69 vCPU-hours."]}}